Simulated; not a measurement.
{"material": "amorphous SiO₂/largely crystalline HfO₂ with an oxide layer of 50% Ga and 50% Sc", "family": "dipole layers between amorphous silica and largely crystalline hafnia", "design": {"dopant": "Ga", "codopant": "Sc", "share": 50}, "added_cations_1e14_per_cm2": {"Ga": 3.63, "Sc": 3.63}, "method": "Learned potentials made this structure. NEP89 quenched the two films, and PET-MAD relaxed them, and then, with every mass set to 25 u, melted the middle of the stack at 5000 K, held it at 3200 K for 4.5 ps, cooled it to 1400 K in 9 ps and then to 100 K, and relaxed it. r²SCAN at 500 eV (PAW, Γ point, dipole correction) then relaxed it for up to 12 steps, towards 0.12 eV/Å. Atoms tagged 0 stayed where the potentials put them, and those tagged 2 moved as one body. The undoped stacks' and crystalline oxides' values were calculated beforehand in the DFT code, with the same PAW files. A threshold shift is the vacuum step of a blank, which is the same stack with a layer of HfO₂, less this stack's.", "check_against_measurements": "This method missed its check: for six elements, differences between mean shifts were 0.32 V off, where 0.25 was allowed and predicting no change gives 0.44. That supports a large change's direction, and not its size. The other quantities are unchecked. No measured shift was compared for Ga. Measured with Sc alone, in other stacks: −0.05 V for a whole film of its oxide, with fixed charge taken out (Adachi et al., ECS Transactions 11(4), 157, 2007).", "limits": "There is no silicon channel, gate metal or fixed charge, and the layer was put at the interface by hand. The potentials have no explicit long-range electrostatics. PET-MAD's energies favour large dipoles more than r²SCAN's do, so it probably exaggerates differences between layers. The slab's free faces can set its gap. The melt's height is fixed by an assumed volume for each oxide, which the added thickness mostly repeats.", "note": "This is one small glass. Its step scatters from glass to glass by 0.6 to 1.2 V, depending on the layer, so only the mean of many is a prediction. A state's shares are as the DFT code divides it among the atoms, and another division would give other shares.", "zero_of_the_shifts": "The blank only adds HfO₂ to HfO₂, which should shift nothing, yet its vacuum step lies 0.26 ± 0.05 V from that of the stack with no layer, for an unknown cause. So the zero of these shifts is unsure by about that much, and those from the blank were mostly more negative than the measured ones. This layer's mean shift is negative from the blank and positive from the stack with no layer, so the calculation doesn't show which way it moves a threshold.", "threshold_shift_of_all_cells_V": {"mean": -0.052, "standard_error": 0.061, "cells": 126, "mean_from_the_stack_with_no_layer": 0.207}, "r2SCAN": {"vacuum_step_hafnia_less_silica_eV": -2.709, "slab_gap_eV": 3.376, "highest_filled_state_shares": {"O": 0.95, "Si": 0.03, "Hf": 0.0, "Sc": 0.01, "Ga": 0.01}, "lowest_empty_state_shares": {"O": 0.38, "Si": 0.0, "Hf": 0.62, "Sc": 0.0, "Ga": 0.0}, "threshold_shift_V": 1.034, "largest_force_left_eV_per_angstrom": 0.097, "dopants": {"Ga": {"effective_coordination_number": 3.92, "oxygen_bond_angstrom": 1.842, "share_of_its_oxygens_on_Si": 0.44, "share_of_its_oxygens_on_Hf": 0.56}, "Sc": {"effective_coordination_number": 5.2, "oxygen_bond_angstrom": 2.095, "share_of_its_oxygens_on_Si": 0.35, "share_of_its_oxygens_on_Hf": 0.65}}, "Si_O_Si_bridges": 41, "oxygens_on_one_Si": 14, "O_O_bonds": 0}, "structure_from_the_learned_potentials": {"cell_angstrom": [10.5, 10.5, 29.0], "elements": "O O O Si O O O Si Si Si O O O O Si O O O O O O O O O O Si Si O O O Si Si O Si O O Si O O O Si Si Si O Si O O Si O O O O O O O O Si O Si O O Si Si O Si O Si Si O Si O O O Hf O O Hf O O Hf O O O Hf O O Hf Hf Hf O O Hf Hf O O O Hf Hf O O O O O O O Hf O Hf Hf Hf O O O O O O O Hf O O Hf O O Hf O Hf O O O Hf Hf O Hf O O O O O O O O Hf Hf O Sc Ga O O O Ga O Ga O Sc Ga O O O Sc O O Sc O O", "tags": "10011101101011011000001010011010111000100000101001110010001011000011011122122111111212222111221121222212211112121222111122112111111121211222212111111111111111111111", "positions_angstrom": [[7.192, 9.065, 12.537], [8.244, 7.063, 5.297], [1.873, 1.411, 7.116], [3.289, 6.458, 14.798], [2.732, 6.365, 13.262], [2.378, 6.58, 10.393], [1.326, 9.439, 7.385], [7.251, 6.196, 10.989], [10.017, 2.695, 9.75], [7.905, 9.722, 8.592], [7.014, 4.819, 11.809], [9.821, 8.393, 6.575], [8.637, 6.821, 11.594], [2.064, 3.212, 12.854], [4.308, 3.884, 6.505], [2.949, 0.66, 11.936], [5.651, 3.228, 10.246], [9.495, 9.501, 8.922], [7.973, 9.884, 5.381], [5.726, 4.216, 5.782], [7.394, 2.097, 5.649], [3.8, 10.243, 7.61], [9.222, 0.185, 12.974], [7.485, 3.846, 7.698], [7.396, 5.901, 9.407], [7.238, 3.66, 6.085], [0.405, 1.994, 6.865], [0.97, 2.863, 10.376], [1.36, 0.927, 17.827], [1.698, 5.361, 7.852], [5.412, 8.235, 16.022], [2.68, 9.256, 8.233], [3.154, 4.035, 10.543], [3.35, 9.817, 11.198], [9.24, 1.638, 10.688], [7.784, 0.582, 7.711], [1.443, 4.853, 6.321], [3.001, 4.612, 5.811], [5.048, 3.371, 12.767], [8.394, 4.509, 5.307], [8.338, 4.94, 8.556], [3.43, 1.327, 7.505], [1.965, 6.646, 8.791], [0.536, 7.417, 8.848], [6.312, 8.941, 11.202], [4.382, 4.26, 8.109], [9.256, 4.132, 9.627], [0.031, 8.687, 7.978], [7.431, 8.528, 7.553], [2.533, 9.701, 9.788], [4.952, 9.77, 11.062], [1.553, 0.824, 14.758], [0.649, 3.451, 6.228], [0.347, 5.81, 5.518], [7.161, 9.607, 9.975], [4.195, 2.248, 6.418], [9.213, 5.822, 5.833], [9.158, 5.789, 7.46], [6.267, 3.361, 11.743], [9.852, 1.128, 5.985], [2.997, 8.527, 12.076], [1.762, 3.815, 11.415], [8.248, 0.815, 6.157], [3.086, 7.684, 8.172], [8.273, 8.459, 6.138], [10.147, 2.132, 8.26], [2.125, 7.187, 11.924], [4.215, 3.383, 9.5], [3.798, 1.894, 8.978], [8.813, 1.657, 12.262], [0.769, 5.071, 11.752], [6.085, 7.323, 11.033], [9.176, 1.073, 21.428], [5.252, 9.91, 22.128], [9.476, 2.94, 18.721], [3.979, 2.767, 23.326], [5.452, 6.23, 21.816], [7.597, 6.32, 18.038], [4.55, 9.796, 19.581], [3.287, 4.218, 19.312], [9.836, 5.141, 17.249], [10.452, 5.895, 19.643], [3.782, 1.563, 17.559], [2.872, 7.792, 23.072], [9.568, 7.989, 21.078], [1.084, 4.443, 21.633], [5.346, 2.697, 21.786], [7.806, 1.03, 22.964], [0.414, 6.439, 21.616], [5.046, 7.962, 17.629], [7.684, 9.277, 18.167], [2.153, 2.096, 16.247], [2.632, 4.446, 22.935], [3.433, 9.747, 23.521], [8.99, 3.918, 21.112], [7.466, 6.597, 20.744], [0.014, 2.641, 21.893], [3.138, 0.755, 19.4], [6.051, 8.178, 22.617], [6.9, 6.018, 23.313], [3.838, 4.35, 21.29], [6.366, 4.416, 21.409], [0.578, 7.67, 12.195], [8.766, 9.551, 22.926], [1.178, 8.388, 22.163], [8.768, 4.91, 19.204], [1.953, 2.49, 19.956], [1.131, 6.181, 17.625], [7.798, 0.211, 19.653], [8.027, 7.652, 22.487], [3.548, 2.328, 14.844], [9.175, 2.7, 23.445], [0.23, 2.688, 16.059], [1.501, 2.776, 23.498], [1.602, 6.201, 23.377], [1.156, 0.784, 21.957], [2.091, 8.144, 17.724], [6.726, 7.716, 19.162], [8.206, 1.688, 15.645], [6.973, 1.146, 18.084], [10.263, 9.88, 21.364], [3.906, 7.82, 21.414], [9.764, 10.193, 19.4], [5.578, 2.597, 17.812], [6.19, 0.087, 23.703], [6.224, 5.273, 16.613], [6.045, 9.699, 15.749], [9.706, 10.109, 16.314], [5.112, 6.699, 19.762], [3.53, 8.046, 19.205], [7.701, 10.495, 16.492], [7.884, 4.916, 15.571], [7.938, 4.344, 22.811], [1.893, 3.872, 17.754], [6.469, 0.969, 21.399], [2.539, 6.104, 19.247], [1.904, 9.647, 19.676], [6.7, 2.782, 23.294], [9.33, 6.076, 22.823], [3.856, 0.971, 21.45], [4.057, 6.058, 23.335], [0.475, 9.436, 17.859], [2.731, 1.166, 23.096], [4.686, 4.513, 17.942], [10.043, 1.246, 14.694], [2.591, 1.59, 13.369], [9.411, 7.023, 14.129], [5.83, 3.286, 15.93], [7.261, 3.873, 17.983], [0.705, 2.613, 18.547], [4.091, 7.864, 15.143], [10.078, 6.109, 12.588], [2.106, 6.124, 15.865], [9.067, 8.634, 12.721], [4.767, 3.617, 14.47], [9.638, 2.602, 13.27], [10.198, 7.653, 17.281], [4.783, 2.543, 19.707], [8.829, 6.656, 16.018], [6.645, 7.174, 15.786], [7.028, 9.211, 20.633], [8.851, 3.412, 16.52], [7.251, 2.136, 12.166], [4.523, 5.362, 15.082]]}, "structure_after_r2SCAN": {"cell_angstrom": [10.5, 10.5, 29.0], "elements": "O O O Si O O O Si Si Si O O O O Si O O O O O O O O O O Si Si O O O Si Si O Si O O Si O O O Si Si Si O Si O O Si O O O O O O O O Si O Si O O Si Si O Si O Si Si O Si O O O Hf O O Hf O O Hf O O O Hf O O Hf Hf Hf O O Hf Hf O O O Hf Hf O O O O O O O Hf O Hf Hf Hf O O O O O O O Hf O O Hf O O Hf O Hf O O O Hf Hf O Hf O O O O O O O O Hf Hf O Sc Ga O O O Ga O Ga O Sc Ga O O O Sc O O Sc O O", "tags": "10011101101011011000001010011010111000100000101001110010001011000011011122122111111212222111221121222212211112121222111122112111111121211222212111111111111111111111", "positions_angstrom": [[7.02, 9.025, 12.541], [8.244, 7.063, 5.297], [1.873, 1.411, 7.116], [3.02, 6.516, 14.67], [2.533, 6.403, 13.133], [2.366, 6.618, 10.392], [1.326, 9.439, 7.385], [7.154, 6.227, 10.901], [9.946, 2.684, 9.736], [7.905, 9.722, 8.592], [6.959, 4.88, 11.781], [9.821, 8.393, 6.575], [8.542, 6.905, 11.441], [1.991, 3.333, 12.831], [4.308, 3.884, 6.505], [2.965, 0.776, 11.836], [5.595, 3.306, 10.203], [9.495, 9.501, 8.922], [7.973, 9.884, 5.381], [5.726, 4.216, 5.782], [7.394, 2.097, 5.649], [3.8, 10.243, 7.61], [9.023, 0.225, 12.853], [7.485, 3.846, 7.698], [7.33, 5.891, 9.343], [7.238, 3.66, 6.085], [0.405, 1.994, 6.865], [0.86, 2.748, 10.475], [1.102, 0.948, 17.609], [1.698, 5.361, 7.852], [5.116, 8.329, 15.822], [2.68, 9.256, 8.233], [3.015, 4.044, 10.445], [3.297, 9.889, 11.148], [9.033, 1.662, 10.59], [7.784, 0.582, 7.711], [1.443, 4.853, 6.321], [3.001, 4.612, 5.811], [4.89, 3.505, 12.643], [8.394, 4.509, 5.307], [8.338, 4.94, 8.556], [3.43, 1.327, 7.505], [1.965, 6.646, 8.791], [0.536, 7.417, 8.848], [6.221, 8.937, 11.148], [4.382, 4.26, 8.109], [9.26, 4.157, 9.628], [0.031, 8.687, 7.978], [7.431, 8.528, 7.553], [2.458, 9.722, 9.769], [4.885, 9.782, 10.942], [1.328, 0.886, 14.582], [0.649, 3.451, 6.228], [0.347, 5.81, 5.518], [7.191, 9.592, 10.005], [4.195, 2.248, 6.418], [9.213, 5.822, 5.833], [9.158, 5.789, 7.46], [6.167, 3.448, 11.701], [9.852, 1.128, 5.985], [2.899, 8.648, 12.087], [1.645, 3.853, 11.358], [8.248, 0.815, 6.157], [3.086, 7.684, 8.172], [8.273, 8.459, 6.138], [10.147, 2.132, 8.26], [2.037, 7.314, 11.841], [4.154, 3.398, 9.478], [3.798, 1.894, 8.978], [8.641, 1.706, 12.162], [0.6, 5.075, 11.6], [5.969, 7.332, 10.936], [8.832, 1.172, 21.191], [4.908, 10.009, 21.891], [9.155, 3.001, 18.53], [3.634, 2.866, 23.089], [5.107, 6.329, 21.579], [7.312, 6.406, 17.829], [4.213, 9.888, 19.38], [2.97, 4.289, 19.073], [9.543, 5.193, 17.019], [10.138, 5.976, 19.409], [3.499, 1.623, 17.378], [2.528, 7.892, 22.835], [9.233, 8.089, 20.827], [0.74, 4.542, 21.396], [5.001, 2.796, 21.549], [7.462, 1.129, 22.727], [0.07, 6.538, 21.379], [4.766, 8.049, 17.428], [7.366, 9.374, 17.935], [1.928, 2.148, 16.066], [2.288, 4.545, 22.698], [3.089, 9.847, 23.284], [8.652, 4.023, 20.886], [7.132, 6.694, 20.53], [-0.331, 2.74, 21.656], [2.777, 0.83, 19.191], [5.707, 8.278, 22.38], [6.556, 6.117, 23.076], [3.494, 4.449, 21.053], [6.022, 4.515, 21.172], [0.475, 7.759, 12.054], [8.422, 9.65, 22.689], [0.833, 8.487, 21.926], [8.464, 4.969, 18.967], [1.582, 2.563, 19.708], [0.813, 6.258, 17.432], [7.48, 0.307, 19.412], [7.683, 7.751, 22.25], [3.392, 2.314, 14.735], [8.83, 2.799, 23.208], [-0.063, 2.663, 16.005], [1.157, 2.875, 23.261], [1.258, 6.301, 23.14], [0.812, 0.883, 21.72], [1.782, 8.219, 17.499], [6.434, 7.806, 18.94], [7.923, 1.738, 15.421], [6.69, 1.24, 17.838], [9.919, 9.979, 21.127], [3.561, 7.919, 21.177], [9.445, 10.3, 19.159], [5.285, 2.678, 17.612], [5.845, 0.186, 23.466], [5.93, 5.372, 16.428], [5.687, 9.811, 15.537], [9.389, 10.134, 16.078], [4.806, 6.813, 19.543], [3.21, 8.129, 18.983], [7.381, 10.554, 16.236], [7.578, 5.002, 15.371], [7.594, 4.443, 22.574], [1.621, 3.93, 17.509], [6.125, 1.068, 21.162], [2.236, 6.179, 19.024], [1.564, 9.699, 19.468], [6.355, 2.882, 23.057], [8.986, 6.175, 22.586], [3.511, 1.07, 21.213], [3.713, 6.157, 23.098], [0.161, 9.495, 17.641], [2.387, 1.266, 22.859], [4.397, 4.598, 17.74], [9.815, 1.248, 14.567], [2.423, 1.644, 13.239], [9.272, 7.077, 13.969], [5.59, 3.37, 15.757], [6.969, 3.963, 17.784], [0.367, 2.668, 18.215], [3.776, 7.939, 14.995], [9.987, 6.19, 12.417], [1.808, 6.17, 15.687], [8.922, 8.687, 12.57], [4.497, 3.685, 14.318], [9.503, 2.632, 13.158], [9.874, 7.716, 17.098], [4.464, 2.647, 19.491], [8.542, 6.727, 15.795], [6.361, 7.285, 15.581], [6.726, 9.308, 20.407], [8.523, 3.469, 16.294], [7.089, 2.192, 12.154], [4.243, 5.426, 14.963]]}, "run_times": ["melt and quench of 2 cells with the learned potential PET-MAD, 64 runs (164 atoms): 2,582 to 6,351 s each on 4 vCPUs (AMD EPYC, Intel Xeon).", "r²SCAN relaxation, 127 runs (164 atoms): 113 to 1,102 s each on 16 vCPUs (AMD EPYC, Intel Xeon).", "HSE06 single point, 4 runs (164 atoms): 692 to 893 s each on 16 vCPUs (AMD EPYC, Intel Xeon)."]}